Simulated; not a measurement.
{"formula": "Ba2Sr2La2Cu6O13", "space_group": "Fmm2", "property": "relaxed structure and formation energy", "method": {"name": "r²SCAN", "program": "dft", "known_error": "On oxides and halides in our tests, it missed measured formation enthalpies by 0.07 eV per atom and volumes by 1% on average. Its competing phases and elements may have used any of our builds. Put on one zero, their energies agreed within 0.13 meV per atom in nine of ten, but about one magnetic run in fifty ended in another state."}, "notes": ["A learned potential took the relaxation's first steps, and DFT finished it. No distortion of lower symmetry was looked for, except any that an order of spins or orbitals brings, so the crystal may be unstable against one.", "The hull is built from a list of measured and predicted phases of these elements, in the same method. Most of those were relaxed by a learned potential and then loosely by DFT, which in a few left the potential's cell as it was.", "In our tests the cohesive energies of 22 transition metals missed by 0.4 eV per atom on average, and a compound carries its elements' errors in proportion.", "A label such as Cu1 counts that element's sites, in the structure's order.", "Our list of phases has no other structure of this formula, so none was compared.", "The relaxed crystal is itself among the listed phases, one from the Materials Project.", "r²SCAN binds monovalent Cu in oxides too weakly against divalent Cu and the metal, by about 0.1 eV for each Cu atom in our test against measurement. So it makes Cu₂O unstable against CuO and Cu, though the real one is stable.", "r²SCAN can choose the wrong magnetic order, or give one to a crystal that really has none."], "caution": "Some of these results are doubtful; see the notes after them.", "structure": {"cell": {"a": 7.706, "b": 7.861, "c": 23.43}, "sites": [["Ba", "8d", 0.2443, 0, 0], ["Sr", "8d", 0.2462, 0, 0.1889], ["La", "8d", 0.2503, 0, 0.8407], ["Cu", "8c", 0, 0.238, 0.0954], ["Cu", "8c", 0, 0.249, 0.4167], ["Cu", "8c", 0, 0.2484, 0.7638], ["O", "4a", 0, 0, 0.1047], ["O", "4a", 0, 0, 0.2689], ["O", "4a", 0, 0, 0.4083], ["O", "4a", 0, 0, 0.7749], ["O", "4a", 0, 0, 0.9099], ["O", "8b", 0.25, 0.25, 0.2722], ["O", "8b", 0.25, 0.25, 0.4081], ["O", "8c", 0, 0.2138, 0.6702], ["O", "8c", 0, 0.2358, 0.5186]], "relaxed_in": "r²SCAN", "before_relaxation": {"source": "a calculated one from the Materials Project", "space_group": "Fmm2", "cell": {"a": 7.768, "b": 7.941, "c": 23.7}, "sites": [["Ba", "8d", 0.2431, 0, 0], ["Sr", "8d", 0.2461, 0, 0.1895], ["La", "8d", 0.2499, 0, 0.8412], ["Cu", "8c", 0, 0.2398, 0.0953], ["Cu", "8c", 0, 0.2486, 0.4159], ["Cu", "8c", 0, 0.2486, 0.7646], ["O", "4a", 0, 0, 0.1005], ["O", "4a", 0, 0, 0.2701], ["O", "4a", 0, 0, 0.4068], ["O", "4a", 0, 0, 0.7748], ["O", "4a", 0, 0, 0.9089], ["O", "8b", 0.25, 0.25, 0.2737], ["O", "8b", 0.25, 0.25, 0.4071], ["O", "8c", 0, 0.2188, 0.6708], ["O", "8c", 0, 0.2293, 0.5188]]}}, "values": {"formation_energy_eV_per_atom": -2.065, "energy_above_hull_meV_per_atom": 25, "cohesive_energy_eV_per_atom": 5.1, "band_gap_eV": 0.33, "density_g_per_cm3": 6.16, "volume_Å3_per_atom": 14.19, "magnetic_order": "antiferromagnetic", "kind_of_order_is_decided_in_this_method": true, "net_moment_μB_per_formula_unit": 0.0, "dimensions_of_bonding": 3, "is_polar": true, "nearest_neighbours_Å": {"Cu–O": 1.79, "La–O": 2.47, "Sr–O": 2.62, "Ba–O": 2.74}, "neighbours": {"Ba": "9 O at 2.74 to 3.09 Å", "Sr": "9 O at 2.62 to 2.98 Å", "La": "8 O at 2.47 to 2.56 Å [LaO₈ cube]", "Cu1": "3 O (1 at 1.79, 1 at 1.81 and 1 at 1.88 Å) [CuO₃, flat, with angles of 96, 103 and 161°]", "Cu2": "5 O (4 at 1.94 to 1.98 and 1 at 2.39 Å) [CuO₅ square pyramid]", "Cu3": "5 O at 1.94 to 2.21 Å [CuO₅ square pyramid]", "O1": "2 Cu at 1.88 Å (167° apart), 2 Sr at 2.74 Å and 2 Ba at 3.09 Å", "O2, O4 and O6": "2 Cu at 1.94 to 1.98 Å (165 to 173° apart), 2 La at 2.47 to 2.56 Å and 2 Sr at 2.67 to 2.81 Å", "O3, O5 and O7": "2 Cu at 1.94 to 1.98 Å (168 to 171° apart), 2 La at 2.49 to 2.52 Å and 2 Ba at 2.83 to 2.92 Å", "O8": "2 Cu at 1.79 and 2.21 Å (161° apart) and 4 Sr (2 at 2.62 and 2 at 2.98 Å)", "O9": "2 Cu at 1.81 and 2.39 Å (171° apart) and 4 Ba (2 at 2.74 and 2 at 2.84 Å)"}, "shortest_distances_of_other_pairs_Å": {"Sr–Cu": 3.25, "La–Cu": 3.27, "Ba–Cu": 3.35, "Sr–La": 3.56, "Cu–Cu": 3.58, "Ba–La": 3.73, "Ba–Ba": 3.77, "Sr–Sr": 3.79, "La–La": 3.85}, "lowest_mixture_of_other_formulas": [{"formula": "SrCuO2", "space_group": "Cmcm", "share_of_atoms": 0.32, "formation_energy_eV_per_atom": -1.941, "structure_is_from": "the Materials Project"}, {"formula": "Ba2LaCu4O8", "space_group": "Cmmm", "share_of_atoms": 0.3, "formation_energy_eV_per_atom": -1.875, "structure_is_by_analogy": true}, {"formula": "Ba2LaCu3O6", "space_group": "P4/mmm", "share_of_atoms": 0.24, "formation_energy_eV_per_atom": -2.101, "structure_is_from": "the Materials Project"}, {"formula": "La2CuO4", "space_group": "I4/mmm", "share_of_atoms": 0.14, "formation_energy_eV_per_atom": -2.874, "structure_is_from": "the Materials Project"}], "energy_above_that_mixture_meV_per_atom": 25}, "notes_on_the_results": {"notes": ["Through its 9 O, Ba shares faces with 4 Ba, 1 La and 4 Cu, edges with 2 Cu, and corners with 4 Ba, 2 Sr, 4 La and 2 Cu. Through its 9 O, Sr shares faces with 4 Sr, 1 La and 4 Cu, edges with 2 Cu, and corners with 2 Ba, 4 Sr, 4 La and 2 Cu. Through its 8 O, La shares faces with 1 Ba and 1 Sr, edges with 4 La and 8 Cu, and corners with 4 Ba and 4 Sr. Through its 3 O, Cu1 shares edges with 2 Ba and 2 Sr, and corners with 2 Ba, 2 Sr and 3 Cu (Cu–O–Cu 161 to 171°). Through its 5 O, Cu2 shares faces with 4 Ba, edges with 4 La, and corners with 5 Cu (Cu–O–Cu 168 to 171°). Through its 5 O, Cu3 shares faces with 4 Sr, edges with 4 La, and corners with 5 Cu (Cu–O–Cu 161 to 173°).", "The formation energy is relative to bcc Ba, fcc Sr (ferromagnetic in r²SCAN, unlike the real metal; the moments lower that metal by about 8 meV per Sr atom), double hcp La, fcc Cu and O₂ molecules.", "Whether the band gap is direct is left open, since the calculated cell is nearly 2 copies of a smaller one, whose bands it folds together.", "Without a U, the gap in r²SCAN of a compound with moments on an open d shell can be several times too narrow."]}, "run_times": {"relaxation_and_ground_state": ["The learned potential PET-MAD, first guess at the structure, which DFT may not use (25 atoms): 16 s on 4 vCPUs (AMD EPYC).", "r²SCAN single point, 4 runs (25 atoms): from 34 s (72 k-points, light settings) to 61 s (25 k-points, spin-polarised) on 4 vCPUs (AMD EPYC), summing to 3.3 min.", "r²SCAN single point, 40 runs (spin-polarised): from 24 s (25 atoms, 72 k-points, light settings) to 91 s (25 atoms, 243 k-points) on 16 vCPUs, summing to 27 min.", "r²SCAN relaxation, 5 runs (25 atoms, spin-polarised): from 35 s (48 k-points, 5 steps) to 1.9 min (100 k-points, 7 steps) on 16 vCPUs (AMD EPYC), summing to 5.6 min.", "r²SCAN single point, 10 runs (25 atoms, 72 k-points, spin-polarised, light settings): 1.7 to 5.1 min each on 16 vCPUs (AMD EPYC), summing to 35 min.", "r²SCAN single point with band energies, 2 runs (25 atoms, 100 k-points, spin-polarised): 64 s (bands at 23 k-points) and 1.9 min (bands at 114 k-points) on 16 vCPUs (AMD EPYC).", "Together these used 19 vCPU-hours."]}}